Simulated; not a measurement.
{"formula": "Bi3Te2S", "space_group": "P-3m1", "property": "optical response and colour of a metal", "method": {"name": "r²SCAN+rVV10", "program": "dft", "known_error": "In our tests on 21 metals, its reflectance near 633 nm missed the measured one by 4 percentage points in the median, but by 19 to 28 in copper, TiN and AuAl₂, and in an earlier test by 38 in VN."}, "notes": ["The spectrum is that of independent particles, without local fields or spin–orbit coupling. The free electrons' damping isn't calculated, but taken as 0.1 eV. The transitions between bands are smeared by 0.1 eV, and their lifetimes, which would smooth peaks and dips, are left out.", "A reflectance is a flat surface's at normal incidence, and the colour is that of its mirror reflection in daylight. They and ε are means over polarisations. The film is free-standing and has that mean ε, and the sunlight is AM1.5G. The sphere is far smaller than the wavelength, and a value for a range is a mean over photon energy.", "Local fields would change ε most for light polarised perpendicular to its layers.", "The remaining notes are on the crystal's structure and ground state.", "A crystal with this formula and space group has been made, but this one began from another, predicted structure, and needn't have the same arrangement of atoms."], "caution": "Some of these results are doubtful; see the notes after them.", "structure": {"cell": {"a": 4.303, "c": 24.267}, "sites": [["Bi", "2c", 0, 0, 0.136], ["Bi", "2d", "1/3", "2/3", 0.2761], ["Bi", "2d", "1/3", "2/3", 0.5351], ["Te", "2c", 0, 0, 0.3488], ["Te", "2d", "1/3", "2/3", 0.0639], ["S", "2d", "1/3", "2/3", 0.7934]], "relaxed_in": "r²SCAN+rVV10", "starting_structure": "a guess, made by putting other elements into another crystal's structure, and relaxing or resizing it with learned potentials"}, "values": {"unscreened_plasma_energy_of_free_electrons_eV": null, "polarisation_of_plasmon_and_onset": "none, as they are those of the mean ε", "lowest_plasmon_eV": null, "interband_onset_eV": null, "reflectance_percent": {"450 nm": 65, "550 nm": 58, "633 nm": 53, "650 nm": 52}, "permittivity_at_633_nm": {"ε1": 27, "ε2": 22}, "interband_ε2": {"0.5 eV": 14, "0.75 eV": 12, "1 eV": 12, "1.25 eV": 11, "1.5 eV": 13, "2 eV": 24, "3 eV": 30, "5 eV": 3.3}, "colour_CIELAB": {"L*": 81, "a*": -2, "b*": -6, "C*": 6}, "sunlight_absorbed_by_an_opaque_piece_percent": 47, "daylight_through_a_10_nm_film_percent": 11, "width_of_hyperbolic_range_eV": 0.0, "absorption_of_a_small_sphere_in_water_um2_per_um3": {"400 to 700 nm": 5.9, "700 to 1350 nm": 1.9}, "mean_interband_ε2_from_800_to_2500_nm": 12}, "ground_state": {"method": "r²SCAN+rVV10", "program": "dft", "energy_above_hull_meV_per_atom": 4, "magnetic_order": "none"}, "notes_on_the_results": {"notes": ["In this method it is a semimetal, whose few free carriers depend on how the Fermi level is smeared. Their plasma energy comes out about 0.5 eV (0.5 across c and 0.3 along c), which is too rough to count as a value, and the plasmon gets none either.", "Up to 8 eV, the mean ε₂ of the transitions between bands has a local peak of 40 at 2.5 eV. It is already over 1 at 0.3 eV, the lowest energy that is looked at, so no onset is given.", "At 633 nm, depending on the polarisation, it reflects 55% across c and 47% along c, a contrast of 8 points.", "The absorption of a small sphere of it in water has no strong, clear peak between 0.5 and 5 eV, but rises to 138 μm² per μm³ by 5 eV. The sphere's plasmon needs ε₁ near −3.5 and a small ε₂.", "From 2.56 eV to 2.90 eV, ε₁ is negative for one polarisation and positive for another, and that is the widest of several such stretches. But to count as hyperbolic it has to be larger in size than ε₂ in both, and no such range is 0.05 eV wide. Within that stretch it comes nearest at 2.77 eV, where ε is −8.1 + 34i across c and 10 + 42i along c.", "The remaining notes are on the crystal's structure and ground state.", "The ground state's bands, in r²SCAN+rVV10, touch or overlap only slightly, and that functional can close a real gap."]}, "run_times": {"this_property": ["r²SCAN+rVV10 single point with independent-particle optics (12 atoms, 200 k-points, 104 empty bands): 24 min on 16 vCPUs (AMD EPYC)."]}}